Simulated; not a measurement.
{"formula": "YRhGa", "space_group": "Pnma", "property": "electric field gradients and quadrupole couplings", "method": {"name": "r²SCAN", "program": "dft", "known_error": "In our tests on 74 crystals, 83 quadrupole couplings of various elements lay typically 10% from the measured ones, and within 25% four times in five, though small ones can be far off."}, "notes": ["The gradients are for atoms at rest. Vzz is the tensor's principal value of largest size. A coupling is the size of eQVzz/h, for the isotope's tabulated quadrupole moment Q (Stone, IAEA, INDC(NDS)-0833, 2021).", "The remaining notes are on the crystal's structure and ground state.", "A crystal with this formula and space group has been made, but this one began from another, predicted structure, and needn't have the same arrangement of atoms."], "caution": "Some of these results are doubtful; see the notes after them.", "values": {"sites": {"Y": {"Vzz_1e21_V_per_m2": 3.11, "asymmetry": 0.65}, "Rh": {"Vzz_1e21_V_per_m2": 4.51, "asymmetry": 0.25}, "Ga": {"Vzz_1e21_V_per_m2": 5.68, "asymmetry": 0.19, "Vzz_axis": "at 55° to its shortest bond (to Rh)", "isotope": "69Ga", "quadrupole_coupling_size_MHz": 23.5, "highest_NQR_line_MHz": 11.8}}}, "structure": {"cell": {"a": 7.094, "b": 4.484, "c": 7.154}, "sites": [["Y", "4c", 0.0158, 0.25, 0.1947], ["Rh", "4c", 0.3414, 0.25, 0.9336], ["Ga", "4c", 0.1984, 0.25, 0.6039]], "relaxed_in": "r²SCAN", "starting_structure": "a calculated one from the Open Quantum Materials Database"}, "ground_state": {"method": "r²SCAN", "program": "dft", "energy_above_hull_meV_per_atom": 0, "magnetic_order": "none"}, "notes_on_the_results": {"notes": ["By Löwdin's projections, Ga's p orbital along the axis of Vzz holds 0.76 electrons, and the two across it 0.83 each on average. These counts move charge from anions to cations, so they compare only between sites with like neighbours, and to about 0.03 electron. In our tests an imbalance of under 0.2 electron followed the gradient poorly.", "At Y and Rh, a coarser mesh of k-points may change the gradient by up to a quarter, or by 0.04 × 10²¹ V/m² where it is small.", "The remaining notes are on the crystal's structure and ground state.", "Learned potentials relaxed some other structures of this formula and put them higher, and DFT didn't calculate them, so one may still be lower."]}, "run_times": {"this_property": ["r²SCAN single point with electric field gradients, 2 runs (12 atoms): 14 s (400 k-points) and 25 s (840 k-points) on 16 vCPUs.", "r²SCAN single point (12 atoms, 400 k-points): 15 s on 16 vCPUs (AMD EPYC).", "Together these used 14 vCPU-minutes."]}}